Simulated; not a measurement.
{"formula": "Ag2MgSnTe4", "space_group": "I-4", "property": "relaxed structure and formation energy", "method": {"name": "r²SCAN+rVV10", "program": "dft", "known_error": "On compounds with a large volume per atom in our tests, it missed measured formation enthalpies by 0.06 eV per atom and volumes by 1.7% on average."}, "notes": ["A learned potential took the relaxation's first steps, and DFT finished it. No distortion of lower symmetry was looked for, except any that an order of spins or orbitals brings, so the crystal may be unstable against one.", "The values with spin–orbit coupling rest on a further run, with no atom moved. All the others leave it out.", "The hull is built from a list of measured and predicted phases of these elements, in the same method. Most of those were relaxed by a learned potential and then loosely by DFT, which in a few left the potential's cell as it was.", "In our tests the cohesive energies of 22 transition metals missed by 0.4 eV per atom on average, and a compound carries its elements' errors in proportion.", "A label such as Ag1 counts that element's sites, in the structure's order.", "The formation energy is relative to fcc Ag, hcp Mg, grey Sn and trigonal Te.", "Our list of phases has no other structure of this formula, so none was compared.", "r²SCAN+rVV10 puts Cu's and Ag's filled d levels too high, so such a compound's gap is typically 0.6 to 1.1 eV too narrow, and can close.", "With spin–orbit coupling a gap in r²SCAN+rVV10 is usually too narrow, so it needn't be nearer the real one than the gap without."], "caution": "Some of these results are doubtful; see the notes after them.", "structure": {"cell": {"a": 6.453, "c": 12.692}, "sites": [["Ag", "2a", 0, 0, 0], ["Ag", "2c", 0, 0.5, 0.25], ["Mg", "2b", 0, 0, 0.5], ["Sn", "2d", 0, 0.5, 0.75], ["Te", "8g", 0.2482, 0.25, 0.8759]], "relaxed_in": "r²SCAN+rVV10", "before_relaxation": {"source": "a calculated one from the Alexandria database", "space_group": "I-4", "cell": {"a": 6.54, "c": 12.869}, "sites": [["Ag", "2a", 0, 0, 0], ["Ag", "2c", 0, 0.5, 0.25], ["Mg", "2b", 0, 0, 0.5], ["Sn", "2d", 0, 0.5, 0.75], ["Te", "8g", 0.2485, 0.2493, 0.8762]]}}, "values": {"formation_energy_eV_per_atom": -0.347, "energy_above_hull_meV_per_atom": 35, "cohesive_energy_eV_per_atom": 3.05, "band_gap_eV": 0.65, "gap_is_direct": true, "least_direct_gap_eV": 0.65, "density_g_per_cm3": 5.46, "volume_Å3_per_atom": 33.03, "magnetic_order": "none", "formation_energy_with_spin_orbit_eV_per_atom": -0.341, "band_gap_with_spin_orbit_eV": 0.48, "least_direct_gap_with_spin_orbit_eV": 0.48, "dimensions_of_bonding": 3, "is_polar": false, "nearest_neighbours_Å": {"Ag–Te": 2.77, "Mg–Te": 2.78, "Sn–Te": 2.78}, "neighbours": {"Ag1": "4 Te at 2.77 Å [AgTe₄ tetrahedron]", "Ag2": "4 Te at 2.79 Å [AgTe₄ tetrahedron]", "Mg": "4 Te at 2.78 Å [MgTe₄ tetrahedron]", "Sn": "4 Te at 2.78 Å [SnTe₄ tetrahedron]", "Te": "2 Ag at 2.77 and 2.79 Å, 1 Sn at 2.78 Å and 1 Mg at 2.78 Å"}, "lowest_mixture_of_other_formulas": [{"formula": "AgSnTe2", "space_group": "R-3m", "share_of_atoms": 0.5, "formation_energy_eV_per_atom": -0.208, "structure_is_by_analogy": true}, {"formula": "Ag2Te", "space_group": "P2_1/c", "share_of_atoms": 0.188, "formation_energy_eV_per_atom": -0.081, "structure_is_from": "the Materials Project"}, {"formula": "MgTe2", "space_group": "Pa-3", "share_of_atoms": 0.188, "formation_energy_eV_per_atom": -0.716, "structure_is_from": "the Materials Project"}, {"formula": "MgTe", "space_group": "P6_3mc", "share_of_atoms": 0.125, "formation_energy_eV_per_atom": -1.029, "structure_is_from": "the Materials Project"}], "energy_above_that_mixture_meV_per_atom": 35}, "notes_on_the_results": {"notes": ["With a gap as narrow as this crystal's, r²SCAN+rVV10 can put the wrong valley lowest, as it does in Ge.", "The relaxed crystal is itself among the listed phases, one from Alexandria.", "No moments survive from a start with parallel spins.", "The band gap is direct, at Γ."]}, "run_times": {"relaxation_and_ground_state": ["The learned potential PET-MAD, first guess at the structure, which DFT may not use (8 atoms): 8 s on 4 vCPUs (AMD EPYC).", "r²SCAN+rVV10 single point, 3 runs (8 atoms): from 40 s (128 k-points) to 67 s (32 k-points, spin-polarised) on 4 vCPUs, summing to 2.5 min.", "r²SCAN+rVV10 relaxation (8 atoms, 75 k-points, 6 steps): 2.0 min on 16 vCPUs (Intel Xeon).", "r²SCAN+rVV10 single point with band energies (8 atoms, 5×5×5 k-mesh, bands at 80 k-points): 12 s on 16 vCPUs (AMD EPYC).", "r²SCAN+rVV10 single point with band energies (8 atoms, 5×5×5 k-mesh, bands at 3 k-points): 52 s on 4 vCPUs (Intel Xeon).", "r²SCAN+rVV10+SOC single point with band energies, 2 runs (8 atoms, 4×4×4 k-mesh): 22 s (bands at 9 k-points) and 2.1 min (with a search for the band edges) on 16 vCPUs (AMD EPYC).", "Together these used 88 vCPU-minutes."]}}